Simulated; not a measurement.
{"series": "AlH2(N(CH3)2)* → AlH(N(CH3)2)* + H*, on the clean faces of conductors", "what_changes": "the face", "about": "These values are gathered from the members' own records, and the series may have further members that aren't given here. A pair of members is compared in the methods that have both. The methods disagree on it if two put it in opposite orders, each by more than any stated margin, and it's otherwise too close to tell if one is within that margin. Signs are counted likewise. A percentage is null where the mean size is within the margin. Agreement between methods doesn't show that they're right.", "quantities": [{"quantity": "the reaction's energy, in eV", "methods_and_checks": ["Plane-wave PAW DFT. rev-vdW-DF2 made the structures and vibrations, from starts that learned potentials proposed, and r²SCAN+rVV10, optB88-vdW and RPBE are single points on those structures. optB88-vdW is close kin to rev-vdW-DF2, so their agreement shows little, and RPBE has no dispersion, so it binds large fragments too weakly. A star marks what is adsorbed. Each fragment is alone in its cell on a clean face, where a film that grows is crowded and rough. Energies are electronic, with no zero-point energy unless they say so. Against 9 binding energies of H, O and small molecules on Ru, Rh and Ir, derived from measurements, the mean absolute error was 0.33 eV (29% of the mean size) in rev-vdW-DF2, 0.49 (43%) in r²SCAN+rVV10, 0.33 (29%) in optB88-vdW and 0.29 (25%) in RPBE. In rev-vdW-DF2, all of them were too strong. RPBE's error is mostly that of NH₃ and two alkanes, which it binds too weakly or not at all. In rev-vdW-DF2, 7 differences between them of over 0.2 eV (0.61 on average) were 25% off, and 100% had the right sign. So rev-vdW-DF2 missed our pass mark (0.2 eV and 25%, with differences under 50% off and 85% right in sign). Trends between faces are barely tested. No measured case had a halogen, a precursor or a large ligand, or was on Mo or a compound. In all 26 whole reactions that were checked against tabulated enthalpies (of metal halides, carbonyls and RuO₄), all four methods put the way from the gaseous precursor to the film too far uphill, by a mean 1.6 to 1.9 eV a molecule (47% to 57% of the mean size). Their spread doesn't show this error, and how it's shared among the steps is unknown."], "members": [{"member": "Al₃Sc(111)", "rev-vdW-DF2": -0.14, "r²SCAN+rVV10": -0.22, "optB88-vdW": -0.11, "RPBE": -0.16}, {"member": "Al₃Ta(110)", "rev-vdW-DF2": 0.67, "r²SCAN+rVV10": 0.73, "optB88-vdW": 0.69, "RPBE": 0.62}, {"member": "Al₃Ti(110)", "rev-vdW-DF2": 0.04, "r²SCAN+rVV10": 0.05, "optB88-vdW": 0.09, "RPBE": 0.11}, {"member": "CoAl(110)", "rev-vdW-DF2": -0.16, "r²SCAN+rVV10": -0.15, "optB88-vdW": -0.15, "RPBE": -0.17}, {"member": "D0₂₃-ZrAl₃(110)", "rev-vdW-DF2": 0.12, "r²SCAN+rVV10": 0.16, "optB88-vdW": 0.16, "RPBE": 0.11}, {"member": "IrAl(110)", "note": "AlH(N(CH3)2)* is 0.31 eV higher in rev-vdW-DF2 in the lowest pose found with no bond past the usual limit.", "rev-vdW-DF2": -0.21, "r²SCAN+rVV10": -0.18, "optB88-vdW": -0.22, "RPBE": -0.21}, {"member": "Mo(110)", "rev-vdW-DF2": -0.21, "r²SCAN+rVV10": -0.19, "optB88-vdW": -0.18, "RPBE": -0.2}, {"member": "NiAl(100)", "rev-vdW-DF2": 0.07, "r²SCAN+rVV10": 0.13, "optB88-vdW": 0.05, "RPBE": 0.03}, {"member": "NiAl(110)", "rev-vdW-DF2": -0.03, "r²SCAN+rVV10": -0.06, "optB88-vdW": 0.01, "RPBE": -0.06}, {"member": "Ni₂Al₃(10-11)", "rev-vdW-DF2": 0.1, "r²SCAN+rVV10": 0.04, "optB88-vdW": 0.13, "RPBE": 0.08}, {"member": "RhAl(110)", "rev-vdW-DF2": -0.12, "r²SCAN+rVV10": -0.11, "optB88-vdW": -0.11, "RPBE": -0.12}, {"member": "RuAl(100)", "rev-vdW-DF2": 0.51, "r²SCAN+rVV10": 0.8, "optB88-vdW": 0.49, "RPBE": 0.44}, {"member": "RuAl(110)", "rev-vdW-DF2": 0.06, "r²SCAN+rVV10": 0.03, "optB88-vdW": 0.07, "RPBE": 0.07}, {"member": "W(110)", "rev-vdW-DF2": -0.2, "r²SCAN+rVV10": -0.23, "optB88-vdW": -0.18, "RPBE": -0.2}, {"member": "γ-TiAl(110)", "rev-vdW-DF2": -0.46, "r²SCAN+rVV10": -0.49, "optB88-vdW": -0.4, "RPBE": -0.36}, {"member": "η₂-CuAl(001)", "rev-vdW-DF2": 0.18, "r²SCAN+rVV10": 0.35, "optB88-vdW": 0.13, "RPBE": 0.15}, {"member": "θ-CuAl₂(001)", "rev-vdW-DF2": 0.21, "r²SCAN+rVV10": 0.36, "optB88-vdW": 0.13, "RPBE": 0.16}, {"member": "θ-CuAl₂(101)", "rev-vdW-DF2": 0.01, "r²SCAN+rVV10": -0.07, "optB88-vdW": 0.08, "RPBE": -0.06}], "agreement": {"margin": 0.05, "all methods but RPBE": {"on_each_member's_sign": {"agree": 12, "disagree": 1, "too_close_to_tell": 5}, "on_each_pair's_order": {"agree": 115, "disagree": 2, "too_close_to_tell": 36}}, "all methods": {"on_each_member's_sign": {"agree": 12, "disagree": 1, "too_close_to_tell": 5}, "on_each_pair's_order": {"agree": 113, "disagree": 3, "too_close_to_tell": 37}}, "r²SCAN+rVV10 against rev-vdW-DF2": {"on_each_member's_sign": {"agree": 13, "disagree": 0, "too_close_to_tell": 5}, "on_each_pair's_order": {"agree": 126, "disagree": 1, "too_close_to_tell": 26}, "mean_difference": 0.0283, "mean_absolute_difference_as_percent_of_the_mean_size": 34.0, "mean_absolute_difference_in_changes_between_members_as_percent_of_their_mean_size": 34.1}, "optB88-vdW against rev-vdW-DF2": {"on_each_member's_sign": {"agree": 14, "disagree": 0, "too_close_to_tell": 4}, "on_each_pair's_order": {"agree": 121, "disagree": 0, "too_close_to_tell": 32}, "mean_difference": 0.0133, "mean_absolute_difference_as_percent_of_the_mean_size": 17.1, "mean_absolute_difference_in_changes_between_members_as_percent_of_their_mean_size": 14.5}, "RPBE against rev-vdW-DF2": {"on_each_member's_sign": {"agree": 14, "disagree": 0, "too_close_to_tell": 4}, "on_each_pair's_order": {"agree": 123, "disagree": 0, "too_close_to_tell": 30}, "mean_difference": -0.0117, "mean_absolute_difference_as_percent_of_the_mean_size": 16.9, "mean_absolute_difference_in_changes_between_members_as_percent_of_their_mean_size": 15.9}}}, {"quantity": "the barrier, as the rise from the reactants to the highest of them, the top and the products, in eV", "methods_and_checks": ["Plane-wave PAW DFT. rev-vdW-DF2 made the structures and vibrations, from starts that learned potentials proposed, and r²SCAN+rVV10, optB88-vdW and RPBE are single points on those structures. optB88-vdW is close kin to rev-vdW-DF2, so their agreement shows little, and RPBE has no dispersion, so it binds large fragments too weakly. A star marks what is adsorbed. Each fragment is alone in its cell on a clean face, where a film that grows is crowded and rough. Energies are electronic, with no zero-point energy unless they say so. Against 15 barriers of small molecules on Ru, Rh, Ir and NiAl, derived from measurements (three are those of functionals that match molecular beams, one of them RPBE), the mean absolute error was 0.41 eV (46% of the mean size) in rev-vdW-DF2, 0.50 (55%) in r²SCAN+rVV10, 0.35 (39%) in optB88-vdW and 0.16 (18%) in RPBE. On average rev-vdW-DF2 put the 7 from the gas 0.56 eV (77%) too low, the 5 splittings on the surface 0.29 eV (31%) too low and the 3 recombinations 0.28 eV (22%) too high. In rev-vdW-DF2, 29 differences between them of over 0.2 eV (0.87 on average) were 58% off, and 86% had the right sign. So rev-vdW-DF2 missed our pass mark (0.2 eV and 25%, with differences under 50% off and 85% right in sign). RPBE met it. Trends between faces are barely tested. No measured case had a halogen, a precursor or a large ligand, or was on Mo or a silicide. In all 26 whole reactions that were checked against tabulated enthalpies (of metal halides, carbonyls and RuO₄), all four methods put the way from the gaseous precursor to the film too far uphill, by a mean 1.6 to 1.9 eV a molecule (47% to 57% of the mean size). Their spread doesn't show this error, and how it's shared among the steps is unknown."], "members": [{"member": "Al₃Sc(111)", "rev-vdW-DF2": 0.34, "r²SCAN+rVV10": 0.28, "optB88-vdW": 0.38, "RPBE": 0.28}, {"member": "Al₃Ta(110)", "note": "The minimum just after the top lies 0.20 eV below the products apart, so the way back from there is that much higher.", "rev-vdW-DF2": 0.67, "r²SCAN+rVV10": 0.73, "optB88-vdW": 0.69, "RPBE": 0.62}, {"member": "Al₃Ti(110)", "rev-vdW-DF2": 0.4, "r²SCAN+rVV10": 0.43, "optB88-vdW": 0.41, "RPBE": 0.4}, {"member": "CoAl(110)", "rev-vdW-DF2": 0.01, "r²SCAN+rVV10": 0.02, "optB88-vdW": 0.02, "RPBE": 0.02}, {"member": "D0₂₃-ZrAl₃(110)", "rev-vdW-DF2": 0.27, "r²SCAN+rVV10": 0.32, "optB88-vdW": 0.28, "RPBE": 0.27}, {"member": "IrAl(110)", "note": "The Al–H distance is already 2.08 Å in the minimum before this saddle, as such a bond is stretched in the reactant too. AlH(N(CH3)2)* is 0.31 eV higher in rev-vdW-DF2 in the lowest pose found with no bond past the usual limit.", "rev-vdW-DF2": 0.13, "r²SCAN+rVV10": 0.15, "optB88-vdW": 0.15, "RPBE": 0.13}, {"member": "Mo(110)", "rev-vdW-DF2": 0.02, "r²SCAN+rVV10": 0.01, "optB88-vdW": 0.03, "RPBE": 0.02}, {"member": "NiAl(100)", "rev-vdW-DF2": 0.4, "r²SCAN+rVV10": 0.47, "optB88-vdW": 0.4, "RPBE": 0.37}, {"member": "NiAl(110)", "rev-vdW-DF2": 0.14, "r²SCAN+rVV10": 0.14, "optB88-vdW": 0.17, "RPBE": 0.12}, {"member": "Ni₂Al₃(10-11)", "rev-vdW-DF2": 0.52, "r²SCAN+rVV10": 0.55, "optB88-vdW": 0.55, "RPBE": 0.53}, {"member": "RhAl(110)", "rev-vdW-DF2": 0.03, "r²SCAN+rVV10": 0.03, "optB88-vdW": 0.04, "RPBE": 0.03}, {"member": "RuAl(100)", "rev-vdW-DF2": 0.88, "r²SCAN+rVV10": 1.14, "optB88-vdW": 0.88, "RPBE": 0.84}, {"member": "RuAl(110)", "rev-vdW-DF2": 0.06, "r²SCAN+rVV10": 0.05, "optB88-vdW": 0.07, "RPBE": 0.07}, {"member": "W(110)", "rev-vdW-DF2": 0.04, "r²SCAN+rVV10": 0.04, "optB88-vdW": 0.06, "RPBE": 0.05}, {"member": "γ-TiAl(110)", "note": "The saddle's mode hardly changes the reacting Al–H distance, so it's mainly another motion, such as a turn, a slide or an approach to the slab.", "rev-vdW-DF2": 0.12, "r²SCAN+rVV10": 0.14, "optB88-vdW": 0.17, "RPBE": 0.26}, {"member": "η₂-CuAl(001)", "rev-vdW-DF2": 0.66, "r²SCAN+rVV10": 0.69, "optB88-vdW": 0.74, "RPBE": 0.69}, {"member": "θ-CuAl₂(001)", "rev-vdW-DF2": 0.75, "r²SCAN+rVV10": 0.79, "optB88-vdW": 0.82, "RPBE": 0.78}, {"member": "θ-CuAl₂(101)", "rev-vdW-DF2": 0.37, "r²SCAN+rVV10": 0.28, "optB88-vdW": 0.44, "RPBE": 0.36}], "agreement": {"margin": 0.05, "all methods but RPBE": {"on_each_member's_sign": {"agree": 13, "disagree": 0, "too_close_to_tell": 5}, "on_each_pair's_order": {"agree": 131, "disagree": 0, "too_close_to_tell": 22}}, "all methods": {"on_each_member's_sign": {"agree": 13, "disagree": 0, "too_close_to_tell": 5}, "on_each_pair's_order": {"agree": 128, "disagree": 0, "too_close_to_tell": 25}}, "r²SCAN+rVV10 against rev-vdW-DF2": {"on_each_member's_sign": {"agree": 13, "disagree": 0, "too_close_to_tell": 5}, "on_each_pair's_order": {"agree": 133, "disagree": 0, "too_close_to_tell": 20}, "mean_difference": 0.025, "mean_absolute_difference_as_percent_of_the_mean_size": 13.6, "mean_absolute_difference_in_changes_between_members_as_percent_of_their_mean_size": 20.9}, "optB88-vdW against rev-vdW-DF2": {"on_each_member's_sign": {"agree": 14, "disagree": 0, "too_close_to_tell": 4}, "on_each_pair's_order": {"agree": 133, "disagree": 0, "too_close_to_tell": 20}, "mean_difference": 0.0272, "mean_absolute_difference_as_percent_of_the_mean_size": 8.4, "mean_absolute_difference_in_changes_between_members_as_percent_of_their_mean_size": 8.5}, "RPBE against rev-vdW-DF2": {"on_each_member's_sign": {"agree": 14, "disagree": 0, "too_close_to_tell": 4}, "on_each_pair's_order": {"agree": 131, "disagree": 0, "too_close_to_tell": 22}, "mean_difference": 0.00167, "mean_absolute_difference_as_percent_of_the_mean_size": 7.7, "mean_absolute_difference_in_changes_between_members_as_percent_of_their_mean_size": 13.1}}}]}